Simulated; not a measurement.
{"formula": "Ca2Ag4In5", "space_group": "Immm", "property": "electric field gradients and quadrupole couplings", "method": {"name": "r²SCAN", "program": "dft", "known_error": "In our tests on 74 crystals, 83 quadrupole couplings of various elements lay typically 10% from the measured ones, and within 25% four times in five, though small ones can be far off."}, "notes": ["The gradients are for atoms at rest. Vzz is the tensor's principal value of largest size. A coupling is the size of eQVzz/h, for the isotope's tabulated quadrupole moment Q (Stone, IAEA, INDC(NDS)-0833, 2021). A site's number counts its element's sites in the structure's order.", "Spin–orbit coupling is left out, which can move the gradients at and beside In. In our tests it moved some heavy elements' by next to nothing, and Bi's in Bi₂Se₃ by over half."], "caution": "Some of these results are doubtful; see the notes after them.", "values": {"sites": {"Ca": {"Vzz_1e21_V_per_m2": 1.98, "asymmetry": 0.07, "isotope": "43Ca", "quadrupole_coupling_size_MHz": 1.95, "highest_NQR_line_MHz": 0.418}, "Ag": {"Vzz_1e21_V_per_m2": -4.48, "asymmetry": 0.49}, "In1": {"Vzz_1e21_V_per_m2": -15.5, "asymmetry": 0.5, "Vzz_axis": "along c", "isotope": "115In", "quadrupole_coupling_size_MHz": 289, "highest_NQR_line_MHz": 47.2}, "In2": {"Vzz_1e21_V_per_m2": 9.91, "asymmetry": 0.7, "Vzz_axis": "at 83° to its shortest bond (to Ag)", "isotope": "115In", "quadrupole_coupling_size_MHz": 185, "highest_NQR_line_MHz": 29.6}}}, "structure": {"cell": {"a": 5.88, "b": 9.078, "c": 9.512}, "sites": [["Ca", "4i", 0, 0, 0.2129], ["Ag", "8l", 0, 0.3339, 0.2561], ["In", "2b", 0, 0.5, 0.5], ["In", "8n", 0.2505, 0.3187, 0]], "relaxed_in": "r²SCAN", "starting_structure": "a calculated one from the Alexandria database"}, "ground_state": {"method": "r²SCAN", "program": "dft", "energy_above_hull_meV_per_atom": 67, "magnetic_order": "none"}, "notes_on_the_results": {"notes": ["By Löwdin's projections, In1's p orbital along the axis of Vzz holds 1.07 electrons, and the two across it 0.78 each on average; In2's p orbital along the axis of Vzz holds 0.68 electrons, and the two across it 0.85 each on average. These counts move charge from anions to cations, so they compare only between sites with like neighbours, and to about 0.03 electron. In our tests such counts followed large changes of a gradient, but not always those of about 10%.", "At Ca and Ag, a coarser mesh of k-points may change the gradient by up to a quarter, or by 0.04 × 10²¹ V/m² where it is small."]}, "run_times": {"this_property": ["r²SCAN single point with electric field gradients (11 atoms, 768 k-points): 14 s on 16 vCPUs (AMD EPYC).", "r²SCAN single point with electric field gradients (11 atoms, 360 k-points): 25 s on 4 vCPUs (AMD EPYC).", "r²SCAN single point (11 atoms, 360 k-points): 44 s on 4 vCPUs (Intel Xeon).", "Together these used 8.3 vCPU-minutes."]}}